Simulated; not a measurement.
{"formula": "Co2NiPd6", "space_group": "C2/m", "property": "band gap", "method": {"name": "HSE06, without phonons or spin–orbit coupling", "program": "dft", "known_error": "In our tests HSE06 closed several narrow gaps, of up to 0.3 eV, and an optical one of 0.75 eV. A zero can also be false where the real crystal has a lower symmetry."}, "notes": ["The remaining notes are on the crystal's structure and ground state.", "r²SCAN puts the magnetic metals Cr, Fe and Co too low in energy beside many of their compounds, so one that has been made can seem unstable, most of all where that element is among its competing phases.", "r²SCAN can give a metal moments that are too large, or that the real one lacks, and can choose the wrong order."], "caution": "The crystal's structure or ground state is in some doubt; see the notes after the results.", "structure": {"cell": {"a": 10.87, "b": 3.882, "c": 6.156, "beta": 106.83}, "sites": [["Co", "4i", 0.4433, 0, 0.6538], ["Ni", "2a", 0, 0, 0], ["Pd", "4i", 0.1045, 0, 0.675], ["Pd", "4i", 0.2147, 0, 0.3314], ["Pd", "4i", 0.3453, 0, 0.9973]], "relaxed_in": "r²SCAN", "starting_structure": "a calculated one from the Alexandria database"}, "values": {"band_gap_eV": 0.0}, "ground_state": {"method": "r²SCAN", "program": "dft", "energy_above_hull_meV_per_atom": 16, "band_gap_eV": 0.0, "magnetic_order": "ferromagnetic"}, "notes_on_the_results": {"notes": ["Neither spin has a gap at the Fermi level in HSE06.", "The remaining notes are on the crystal's structure and ground state.", "The crystal lies 16 meV per atom above another structure of this formula, one built by analogy with a form of Fe₂NiPd₆, in space group Fmmm."]}, "run_times": {"this_property": ["HSE06 single point with band energies (9 atoms, 135 k-points, bands at 14 k-points, spin-polarised): 74 s on 16 vCPUs (AMD EPYC).", "HSE06 single point (9 atoms, 135 k-points, spin-polarised): 42 s on 16 vCPUs (AMD EPYC).", "Together these used 31 vCPU-minutes."]}}